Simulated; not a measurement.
{"formula": "Ba2CrTaS6", "space_group": "Fm-3m", "property": "Bader charges", "method": {"name": "r²SCAN, with Bader's analysis of the density", "program": "our DFT code", "known_error": "In our tests on over 100 crystals, our DFT code's and VASP's mean charges of an element differed by 0.01 e in the median, and by about 0.3 e at most, in perchlorates, where our DFT code's match a calculation with all the electrons."}, "notes": ["A Bader charge is not an oxidation state: in a salt it's usually smaller, and in an alloy it also counts how the atoms share the space.", "Our own script averages the atoms' charges, and gives any maximum of the density on a bond between two like atoms of a non-metal or metalloid to those atoms.", "The values leave out spin–orbit coupling.", "The remaining notes are on the crystal's structure and ground state.", "With spin–orbit coupling a gap in r²SCAN is usually too narrow, so it needn't be nearer the real one than the gap without.", "r²SCAN can choose the wrong magnetic order, or give one to a crystal that really has none."], "caution": "The crystal's structure or ground state is in some doubt; see the notes after the results.", "structure": {"cell": {"a": 9.645}, "sites": [["Ba", "8c", 0.25, 0.25, 0.25], ["Cr", "4a", 0, 0, 0], ["Ta", "4b", 0.5, 0.5, 0.5], ["S", "24e", 0.2486, 0, 0]], "relaxed_in": "r²SCAN", "starting_structure": "a calculated one from the Open Quantum Materials Database"}, "values": {"mean_charges_e": {"Ba": 1.54, "Cr": 1.46, "Ta": 2.23, "S": -1.13}, "mean_basin_volumes_Å3": {"Ba": 25.6, "Cr": 9.5, "Ta": 11.7, "S": 25.3}}, "ground_state": {"method": "r²SCAN", "program": "our DFT code", "energy_above_hull_meV_per_atom": 85, "magnetic_order": "antiferromagnetic"}, "notes_on_the_results": {"notes": ["The remaining notes are on the crystal's structure and ground state.", "Without a U, the gap in r²SCAN of a compound with moments on an open d shell can be several times too narrow."]}, "run_times": {"this_property": ["Our DFT code, r²SCAN single point with Bader charges (20 atoms, 108 k-points, spin-polarised): 9 s on 16 vCPUs (AMD EPYC)."]}}